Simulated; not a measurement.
{"formula": "TiAt2Br", "space_group": "Amm2", "property": "spin–orbit splittings at the band edges", "method": {"name": "r²SCAN with spin–orbit coupling", "program": "dft", "known_error": "In our tests on 11 semiconductors with no atom heavier than tellurium, r²SCAN's split-off energies were typically 5% under the measured ones (in Carrier and Wei, arXiv:cond-mat/0403409), while its gaps are usually too narrow, and its spin splittings have had only one test against measurement (Sakano et al., arXiv:1205.3005)."}, "notes": ["The bands, and so the gap, were made self-consistent with spin–orbit coupling, with no atom moved.", "Coordinates of k are in the reciprocal axes of the conventional cell.", "The remaining notes are on the crystal's structure and ground state.", "Nearly all the compounds of At from which the hull is built are copies of like elements' compounds, so a missing competing phase is likelier than usual.", "Spin–orbit coupling, left out unless a result names it, is strong in At. In our r²SCAN tests it raised four astatides' formation energies by 0.2 eV per At atom, lowered KAtF₄'s by as much, and narrowed the astatides' gaps by up to 0.9 eV."], "caution": "The crystal's structure or ground state is in some doubt; see the notes after the results.", "values": {"r²SCAN_gap_without_the_coupling_eV": 0.47, "r²SCAN_gap_with_the_coupling_eV": 0.43, "valence_top_at": "near k = (0.48, 0, 0.58)", "conduction_bottom_at": "near k = (0.05, 0.5, 0.5)", "valence_spin_splitting_meV": 5, "conduction_spin_splitting_meV": 3, "conduction_spin_splitting_coefficient_α_eV_Å": "under 0.05"}, "structure": {"cell": {"a": 6.387, "b": 12.259, "c": 7.268}, "sites": [["Ti", "4c", 0.2828, 0, 0], ["At", "2a", 0, 0, 0.3204], ["At", "2b", 0.5, 0, 0.6623], ["At", "4d", 0, 0.1652, 0.8516], ["Br", "4e", 0.5, 0.149, 0.1496]], "relaxed_in": "r²SCAN+rVV10", "starting_structure": "a guess, made by putting other elements into another crystal's structure, with its cell estimated from like compounds, by learned potentials and a fit to DFT's volumes"}, "ground_state": {"method": "r²SCAN+rVV10", "program": "dft", "energy_above_hull_meV_per_atom": 23, "magnetic_order": "none"}, "notes_on_the_results": {"notes": ["Without the coupling, neither edge is a threefold level that lies clear of the other bands, so no split-off energy is given.", "Spins at the valence edge: the band's two branches lie 5.1 meV apart. The edge is a valley away from the k-points at which time reversal makes them meet, so it has no linear coefficient. Of such points the band comes nearest to the edge at the zone-boundary point k = (0.5, 0.5, 0.5), 2.8 meV lower, near which its branches part by 2αk, with α of 0.19 eV Å along [1 0 0] and next to nothing across it.", "Spins at the conduction edge: the band's two branches lie 2.7 meV apart. The edge lies 0.051 Å⁻¹ from the zone-boundary point k = (0, 0.5, 0.5), where time reversal makes them meet, and under 1 meV lower than the band there. Near that point they have no splitting that is linear in k, or one with a coefficient under 0.05 eV Å. The fit gives about 0.033, which is too small to be resolved here.", "The remaining notes are on the crystal's structure and ground state.", "In r²SCAN+rVV10, a gap as narrow as this crystal's is often half the real one, or less."]}, "run_times": {"this_property": ["r²SCAN single point, 2 runs (8 atoms): 17 s (36 k-points) and 44 s (120 k-points) on 4 vCPUs (Intel Xeon).", "r²SCAN single point with band energies (8 atoms, 96 k-points, bands at 96 k-points): 30 s on 16 vCPUs (Intel Xeon).", "r²SCAN single point with band energies (8 atoms, 96 k-points, bands at 31 k-points): 57 s on 4 vCPUs (Intel Xeon).", "r²SCAN+SOC single point with band energies (8 atoms, 72 k-points, with a search for the band edges over many further k-points): 9.2 min on 16 vCPUs (Intel Xeon).", "Together these used 2.7 vCPU-hours."]}}